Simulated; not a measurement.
{"film": "amorphous In–Ga–Zn oxide (In:Ga:Zn = 3:2:1)", "defect": "one added O", "series": "Added O atoms in amorphous In–Ga–Zn oxide (In:Ga:Zn = 3:2:1), from site to site", "method": "Plane-wave PAW DFT in our DFT code, at the one k-point (¼, ¼, ¼) and at the film's own fixed lattice. r²SCAN found the structures, with the middle of a smooth cutoff at 330 eV in the searches and then at 540 eV. HSE06, DD-PBE0 and HISS are single points at those structures, at 510 eV. DD-PBE0 has 1/ε∞ = 0.267 of exact exchange, by the film's calculated ε∞, and HISS is a double range-separated hybrid. An even number of electrons was relaxed without spin, and then tested for a lower magnetic state in r²SCAN, but in the hybrids only at a peroxide's saddles with a narrow gap. \"HSE06, relaxed\" is no single point, but has each structure converged again in HSE06. At each charge DFT relaxed starting structures about the site. Where a first round of those gave a form of the wanted sort, with an even number of electrons, a learned potential proposed more. The lowest form of that sort was taken, which needn't be the lowest in the cell. Where hops were searched, it then settled, step by step, into any lower minimum that it reaches with its charge kept, either over less than 0.2 eV or, if that minimum is no hop away, by a way no higher than its lowest hop. The film wasn't annealed about it. At −2 the added O is an oxide ion like the rest, and is taken to be the one that is left over when all O are matched to the perfect film's sites by the least movement. At 0 two O are bonded, as a peroxide. The first starts lay within about 3.5 Å of the chosen O, and were followed wherever they relaxed to. The charge −1, which has one hole within 4.2 Å of the added O, was searched from their forms. A single hole counts as trapped if two atoms have at least 0.45 of its spin in r²SCAN, by Hirshfeld's moments. r²SCAN tends to spread a hole, and to distort the film too little about it. It may find none where a hybrid would, and the hybrids' single points may bind one too weakly. That, or a missed form, would make the correlation energy U too low. So a hole was also relaxed in HSE06 directly, with the metals pushed back from one O near the defect, and the spin set there. It began from r²SCAN's lowest minimum, or from the form with no hole, and r²SCAN's starts may include its result. In \"HSE06, relaxed\", levels and comparisons between sites take the lower of the two forms, unless that hole went over 4.2 Å away. Where it's over 0.1 eV the lower, those comparisons leave out the other methods' values that involve this charge, as a film's means always do. They leave out those values in every method where HSE06's hole didn't stay at the defect, and r²SCAN's lies over 0.2 eV above one that spread or went elsewhere. A formation energy has the Fermi level at the same method's conduction edge, counts O from ½O₂ at rest, and has Kumagai and Oba's correction for a charge's images. A level (q/q′) is the Fermi level at which those charges' lowest forms tie. Unless they say otherwise, levels are counted from the same method's conduction edge in the perfect cell, with its atoms at rest, so a positive one is in the band. The valence edge is that cell's highest filled level, and a level under it means that the holes would rather be in the band. Two charges' forms may lie at different places, and what is calculated from both then includes the energy of that move. The edges are from a 2×2×2 mesh through Γ. Electrons that spread over more than a quarter of the atoms are the band's, and give no value. Atoms' charges and spins, lengths and harmonic wavenumbers are r²SCAN's, the last with all but the defect's own atoms held. A free energy adds the ideal gases, those atoms' modes and an O₂'s spin states, less the chosen O's three modes for each O of the film that those atoms include or replace, and no other change in the film's vibrations or edges. To see whether the glass itself had relaxed, each of r²SCAN's forms was undone and relaxed, which can miss a gain. A form one hop away wasn't, and may include one. It's the end of a hop that was recorded, and others may end lower. In, Ga and Zn count as bonded to O, F or N within 2.65, 2.35 and 2.5 Å, and to Cl within 0.35 more. Two anions are bonded within 2.1 Å, or 2.3 with Cl. A metal's count of O leaves out an added O₂. Its bond to O is broken or made if it passes that length by 0.15 Å on both sides. Coordinates are in Å from the middle of the defect's anions, or from the O that has most of a lone hole, as are a form's distances to the chosen site and to other forms. The film's change leaves out any atom that is added or taken out, with its bonds.", "film's_making": "The film is modelled by 8 cubic, periodic and stoichiometric cells of 174 atoms, with no surface and no hydrogen of their own. A learned potential cooled each from a melt, at 10 K/ps from 1,900 to 700 K, at no pressure. r²SCAN relaxed the cells to zero pressure, though a cube keeps a shear stress of about 1 GPa, and aged them: it put a vacancy (neutral, and +2) or a proton at each O, or a hydride beside each metal atom, relaxed, undid that and relaxed again, and kept any form that was over 0.04 eV lower with no O–O or metal–metal bond. A wider search can still find lower ones. A sputtered or ALD film isn't made so, and its structure may differ.", "known_errors": "At 30 sites of ten such defects in three compositions, r²SCAN's search was repeated with up to twice the starts and other random shakes. Of their 55 forms, 51 kept their energy within 0.05 eV. The other four differed by 0.3 to 0.5 eV (20 to 35% of r²SCAN's mean gap), two each way, so a search can miss a lower form. In cells four times as large, relaxed again in r²SCAN at the lower cutoff and with no new search, 55 formation energies moved by 0.13 eV, and 39 levels by 0.12 (root mean squares; both about 9% of that gap). Those of charged added O, of two holes and of two trapped electrons moved by up to 0.5. At the same structures, 16 r²SCAN levels differed in VASP by 0.04 eV, and 47 formation energies by 0.08 (root mean squares; 3 and 6% of that gap). From each method's conduction edge, 27 two-electron levels of added O, and of N, F or Cl in an O's place, lay on average 0.60 eV higher in r²SCAN than in the RPA with G₀W₀'s edge, and 0.42 higher in HSE06 (20 and 14% of G₀W₀'s gap). DD-PBE0's and HISS's differed from the RPA's by 2 and 4% of it (root mean squares).", "lab_check": "No energy or level of this defect in an amorphous film was compared with a measurement, so those and their trends with composition are unchecked. We found no sound measured energy of a peroxide of In, Ga or Zn. In crystals, the enthalpies of making Li₂O₂, SrO₂ and BaO₂ from their metals' oxides and O₂ were compared with measured ones, at 298 K and with r²SCAN's harmonic modes. HSE06's were too high by 0.29 eV for each added O (a root mean square; 49% of their size), which misses our bar of 0.2 eV, DD-PBE0's by 49%, HISS's by 41% and r²SCAN's by 27%. HSE06's changes between metals were off by 17% of the measured changes, within our bar of 50%. HSE06's gap of amorphous InGaZnO₄ is 21% under measured ones, and DD-PBE0's and HISS's are 8 to 9% over.", "cell": {"atoms": "In36 Ga24 Zn12 O102", "side_Å": 13.08, "film's_density_g/cm³": 6.15}, "site": "cell 8, site 126, an O that was chosen at random, apart from its cell's others, though its defect then led to a lower form of the cell", "cell's_gap_eV": {"r²SCAN": 1.45, "HSE06": 2.54, "DD-PBE0": 3.4, "HISS": 3.5, "HSE06, relaxed": 2.6}, "calculated_static_permittivity_in_the_correction": 14.0, "charges": [{"charge": "0", "starting_structures": "51", "it_is": "a peroxide ion", "bonds": ["O–O at 1.448 Å"], "its_anions": [{"atom": "O", "its_metals_(and_how_many_O_each_has)": "Ga at 1.89 Å (5 O), Ga at 2.06 Å (5 O)", "Bader_charge_e": -0.74}, {"atom": "O", "its_metals_(and_how_many_O_each_has)": "Ga at 2.08 Å (6 O), In at 2.15 Å (5 O), In at 2.34 Å (7 O)", "Bader_charge_e": -0.68}], "from_the_chosen_site_Å": 3.04, "film's_change": {"furthest_move": "Ga by 0.62 Å", "move_over_0.5_Å": "1 Ga", "bonds_broken": "1 In–O and 1 Ga–O", "bonds_made": "1 Ga–O"}, "atoms_within_3.5_Å_xyz": "O -0.54 -0.42 0.23; O 0.54 0.42 -0.23; Ga -0.01 -2.20 0.59; In 1.72 0.54 1.56; Ga -0.09 2.28 -0.92; O -1.64 1.30 -1.55; O 1.81 -1.88 -0.07; Ga -2.56 -0.72 -0.04; O -0.49 2.52 1.01; In 2.10 -0.34 -1.80; Ga -1.35 1.37 2.11; O -0.03 0.26 2.90; O 0.47 -1.32 -2.75; O -1.97 -2.30 0.81; O 3.04 0.83 -0.15; O 1.09 1.69 -2.43; O -2.79 0.51 1.40; In -1.33 -0.05 -3.13; O -2.57 -1.30 -1.83", "its_own_atoms'_wavenumbers_cm⁻¹": [938, 592, 455, 425, 371, 240], "formation_energy_eV": {"r²SCAN": 0.77, "HSE06": 0.94, "DD-PBE0": 0.93, "HISS": 0.86, "HSE06, relaxed": 0.9}, "to_add_for_a_free_energy_eV": {"against": "0.2 bar of O₂"}}, {"charge": "−1", "starting_structures": "14", "its_anions": [{"atom": "O", "its_metals_(and_how_many_O_each_has)": "Ga at 1.91 Å (4 O), Ga at 2.27 Å (5 O), In at 2.30 Å (7 O)", "Bader_charge_e": -1.0, "spin": 0.52}], "atoms_with_at_least_0.1_of_the_hole's_spin": [{"atom": "O", "its_metals_(and_how_many_O_each_has)": "Ga at 1.91 Å (4 O), Ga at 2.27 Å (5 O), In at 2.30 Å (7 O)", "Bader_charge_e": -1.0, "spin": 0.52, "is_the_defect's_own_atom": true}, {"atom": "O", "its_metals_(and_how_many_O_each_has)": "Zn at 1.95 Å (4 O), In at 2.12 Å (5 O), In at 2.17 Å (6 O)", "Bader_charge_e": -1.08, "spin": 0.36, "from_the_first_Å": 2.39, "is_the_defect's_own_atom": false}], "from_the_chosen_site_Å": 8.44, "film's_change": {"furthest_move": "Ga by 0.89 Å", "move_over_0.5_Å": "1 Ga and 2 O", "bonds_broken": "1 Ga–O"}, "atoms_within_3.5_Å_xyz": "O 0.00 0.00 0.00; Ga 0.21 -1.00 -1.62; Ga -0.12 -1.92 1.21; In -1.78 0.77 1.25; O 1.66 1.65 -0.51; O 0.42 -2.51 -0.50; O -1.87 -1.37 1.26; O -0.23 1.41 2.47; Zn 0.22 2.49 -1.51; O -1.29 2.74 -0.11; O -1.41 -1.13 -2.45; In 1.54 2.23 1.58; O 1.66 -0.58 -2.63; O -3.04 0.76 -0.97; O 2.54 0.46 2.05; In 3.09 0.28 -1.26; O -0.72 1.58 -2.91; Ga -2.17 0.55 -2.56; O 0.92 -1.95 2.71", "formation_energy_eV": {"r²SCAN": 0.15, "HSE06": 0.45, "DD-PBE0": 0.08, "HISS": 0.05, "HSE06, relaxed": 0.39}, "of_which_the_images'_correction_in_r²SCAN_eV": 0.08, "the_hole_as_it_relaxed_in_HSE06_directly,_with_that_method's_lengths_and_spins": {"its_anions": [{"atom": "O", "its_metals_(and_how_many_O_each_has)": "Ga at 1.88 Å (4 O), In at 2.26 Å (6 O)", "spin": 0.56}], "atoms_with_at_least_0.1_of_the_hole's_spin": [{"atom": "O", "its_metals_(and_how_many_O_each_has)": "Ga at 1.88 Å (4 O), In at 2.26 Å (6 O)", "spin": 0.56, "is_the_defect's_own_atom": true}, {"atom": "O", "its_metals_(and_how_many_O_each_has)": "Zn at 1.96 Å (4 O), In at 2.10 Å (5 O), In at 2.17 Å (6 O)", "spin": 0.37, "from_the_first_Å": 2.28, "is_the_defect's_own_atom": false}], "from_the_chosen_site_Å": 8.34, "from_the_other_charges'_forms_Å": {"0": 8.3, "−2": 0.5}, "film's_change": {"furthest_move": "Ga by 0.91 Å", "move_over_0.5_Å": "1 Ga and 1 O", "bonds_broken": "1 Ga–O"}, "formation_energy_eV": {"HSE06, relaxed": 0.38}}}, {"charge": "−2", "starting_structures": "40", "it_is": "an oxide ion", "its_anions": [{"atom": "O", "its_metals_(and_how_many_O_each_has)": "Ga at 1.87 Å (4 O), Ga at 1.99 Å (5 O), In at 2.19 Å (6 O)", "Bader_charge_e": -1.32}], "from_the_chosen_site_Å": 8.54, "film's_change": {"furthest_move": "Ga by 0.93 Å", "move_over_0.5_Å": "1 Ga and 2 O", "bonds_broken": "2 Ga–O", "bonds_made": "1 Zn–O"}, "atoms_within_3.5_Å_xyz": "O 0.00 0.00 0.00; Ga 0.19 -0.86 -1.66; Ga -0.17 -1.67 1.07; In -1.72 0.88 1.03; O 0.35 -2.46 -0.63; O -1.98 -1.25 1.32; O -0.23 1.60 2.32; O 1.90 2.11 -0.72; O -1.40 -0.97 -2.56; In 1.53 2.35 1.34; Zn 0.32 2.64 -1.66; O -1.24 2.91 -0.25; O 1.63 -0.42 -2.70; O 2.55 0.61 1.91; O 0.90 -1.79 2.57; O -2.99 0.92 -1.06; In 3.06 0.54 -1.37; Ga -2.14 0.73 -2.67", "its_own_atoms'_wavenumbers_cm⁻¹": [587, 433, 324], "highest_filled_Kohn–Sham_level,_where_it's_over_the_valence_edge_and_lies_at_the_defect,_from_the_conduction_edge_eV": {"HSE06": -2.1, "DD-PBE0": -2.96, "HISS": -3.07, "HSE06, relaxed": -2.16}, "formation_energy_eV": {"r²SCAN": -0.78, "HSE06": -0.86, "DD-PBE0": -1.62, "HISS": -1.82, "HSE06, relaxed": -0.95}, "of_which_the_images'_correction_in_r²SCAN_eV": 0.35, "to_add_for_a_free_energy_eV": {"against": "0.2 bar of O₂", "100 °C": 0.39}}], "between_the_charges'_forms_in_r²SCAN_Å": {"0 and −1": 8.3, "0 and −2": 8.4, "−1 and −2": 0.2}, "levels_from_the_conduction_edge_eV": {"(0/−2)": {"r²SCAN": -0.77, "HSE06": -0.9, "DD-PBE0": -1.27, "HISS": -1.34, "HSE06, relaxed": -0.93}, "(0/−1)": {"r²SCAN": -0.62, "HSE06": -0.49, "DD-PBE0": -0.85, "HISS": -0.81, "HSE06, relaxed": -0.52}, "(−1/−2)": {"r²SCAN": -0.92, "HSE06": -1.31, "DD-PBE0": -1.7, "HISS": -1.87, "HSE06, relaxed": -1.33}}, "those_levels_over_the_valence_edge_eV": {"(0/−2)": {"r²SCAN": 0.68, "HSE06": 1.63, "DD-PBE0": 2.12, "HISS": 2.16, "HSE06, relaxed": 1.67}, "(0/−1)": {"r²SCAN": 0.83, "HSE06": 2.04, "DD-PBE0": 2.55, "HISS": 2.68, "HSE06, relaxed": 2.08}, "(−1/−2)": {"r²SCAN": 0.53, "HSE06": 1.23, "DD-PBE0": 1.7, "HISS": 1.63, "HSE06, relaxed": 1.26}}, "correlation_energy_U,_the_second_electron's_level_less_the_first's_eV": {"r²SCAN": -0.3, "HSE06": -0.82, "DD-PBE0": -0.85, "HISS": -1.06, "HSE06, relaxed": -0.81}, "stablest_of_these_charges_at_the_conduction_edge,_before_any_hop": {"r²SCAN": "−2", "HSE06": "−2", "DD-PBE0": "−2", "HISS": "−2", "HSE06, relaxed": "−2"}, "those_methods_agree_on_it": true, "notes": ["Adding this defect and undoing it lowered the cell by 0.15 eV in r²SCAN, so the search began again from the lower cell, in which the chosen O may have moved, and all values are counted from that.", "At charge −2, a lower form was kept from the search before that. Its film's change may include the difference between the two cells."], "note_on_the_runs": "A run of rough relaxations has up to four, with the time of all and the steps of the longest.", "run_times": ["rough r²SCAN relaxations of a search, in our DFT code, 75 runs (174 to 175 atoms): 131 to 3,415 s each on 4 vCPUs (AMD EPYC, Intel Xeon).", "relaxations with a learned potential, and not DFT, 4 runs (175 atoms): 6 to 10 s each on one shared H100.", "r²SCAN relaxation and single point, in our DFT code, 7 runs (174 to 175 atoms): 245 to 1,104 s each on 8 vCPUs (AMD EPYC, Intel Xeon).", "single points in HSE06, DD-PBE0, HISS, with the search for lower states, in our DFT code, 5 runs (174 to 175 atoms): 43 to 123 s each on one H100.", "HSE06 relaxation and single point, in our DFT code, 7 runs (174 to 175 atoms): 26 to 68 s each on one H100.", "r²SCAN force constants by finite differences, in our DFT code, 3 runs (174 to 175 atoms): 315 to 801 s each on 8 vCPUs (Intel Xeon).", "the molecule O₂ in each method, in our DFT code (2 atoms): 291 s on 8 vCPUs (AMD EPYC).", "single points in r²SCAN, HSE06, DD-PBE0, HISS, with the search for lower states, in our DFT code (174 atoms): 134 s on one H100.", "single points in HSE06, with the search for lower states, in our DFT code (174 atoms): 40 s on one H100."]}